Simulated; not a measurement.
{"what": "Modifying a surface, as before an etch: O replaced by 2 F, on bare Cu₂O(111)", "coverage": "9 exchanges in the cell, which is 7.3 per nm², or 9/4 for each (1×1) cell of the unreconstructed face", "series": "The coverage changes, through 1, 3, 6, 9 and 12 in the cell.", "method": "Plane-wave PAW DFT in our DFT code, with a smooth cutoff centred on 570 eV, a Γ-centred 2×2 mesh, a dipole correction, and Gaussian smearing of 0.02 eV, extrapolated to zero. Slabs and gases were relaxed in r²SCAN+rVV10. RPBE, rev-vdW-DF2 and HSE06 are single points on the r²SCAN+rVV10 structures and lattice, and of those only rev-vdW-DF2 has dispersion. The cell keeps the untreated lattice, so a modified layer can be strained. Energies have no zero-point, thermal or spin–orbit terms, and none is a barrier. Each slab's energy had a search for lower electronic states, spin-polarised ones included (a lighter one in HSE06). Each gas is the lowest of a few shapes, in each functional's own lowest spin, which needn't be the measured ground state.", "starting_surface": "Cu₆₄O₃₂, over 124.0 Å². The slab was cut from the bulk crystal, with 4 trilayers, of which the lowest 2 are held. Its back is bare and relaxed. This is the stoichiometric face, whose singly bonded Cu have sunk sideways, 1.6 Å from their sites, and move easily. A face without them may be more stable, and wasn't tried.", "search": "Basin hopping with short anneals, on the learned potentials PET-MAD-XS and PET-MAD-S (1.6), which have no spin, tried 13,102 structures, with the added atoms on the surface, in its bonds and beneath it. From the lowest, 400 more were tried on another learned potential. The lowest structures at a neighbouring coverage (after a further search) and with other added elements were also tried here, first on a learned potential. The surface's own atoms could move, but none was added or lost beyond the exchange, which fixes only the net composition. A structure didn't count if a molecule had come off, if two like added atoms had bonded, if one lay among the held atoms, or if it stood over 6 Å above the starting top. DFT calculated 20 of them and relaxed 16, with PET-MAD-S choosing the optimiser's steps. The lowest in this cell needn't be the real surface's form, nor one that it can reach.", "known_errors": "This surface's values haven't been checked against measurements. On elemental metals, r²SCAN+rVV10 overbound 14 measured adatoms by a mean 12% of their bonds (0.41 eV), and RPBE erred by 5%. Against nine measured enthalpies of reactions among main-group gases, the bare electronic energies were off by a mean 2% (0.16 eV) in r²SCAN+rVV10, 8% in RPBE, 5% in rev-vdW-DF2 and 2% in HSE06. Against four of tungsten's fluorides, which also lack spin–orbit coupling, r²SCAN+rVV10 overbound by a mean 7% (0.9 eV). Removal energies haven't been checked against measurements, and aren't etch rates. They can jump by several eV between coverages, with how well the hole heals. Of about 1,600 whose remaining atoms another calculation also reached, a fifth were over 10% lower with the rest in its lowest known form. RPBE's removal energies can be far below the others'. In one test each on Si, TiN and HfO₂, relaxing the slabs in RPBE at its own volume raised them by 1, 5 and 19% (up to 0.65 eV), which closed under a fifth of that difference. A second search, twice as hard and from another seed, ended over 0.05 eV a cell above or below the first in 3 of 78 plain overlayers, and in 33 of 76 rebuilt layers. Those 33 differed by a median 3% of the mean reaction energy (0.04 eV), and four by over 10%. On the same structures and one k-point, VASP differed from our DFT code by a mean 0.7% in both 173 reaction energies (0.01 eV) and 100 removal energies (0.03 eV). Lower structures can still have been missed. A rebuilt layer's shift of levels depends on the structure that its search ended in, which all the methods share. In 76 such layers a second search moved it by a mean 22% (0.24 eV) in r²SCAN+rVV10, and by up to 2 eV, with a change of sign. It moved 78 plain overlayers' shifts by a mean 4%, and seven of those by 0.05 to 0.5 eV. ", "doubts": ["Some of these results are doubtful; see the notes after them."], "lowest_structure_in_r²SCAN+rVV10": "Back bonds broken in the cell, besides those of the atoms that were exchanged: 11. Added atoms that lie beneath a neighbour: 5. Atoms other than H, N, O, S and halogens that lie over 1.2 Å from the starting places that they best match: 3 Cu (up to 1.3 Å). New bonds among the surface's own atoms: 17 Cu–Cu.", "reaction_energies_eV (negative is downhill)": [{"reaction": "O(surface) + 2 HF(g) → 2 F(surface) + H₂O(g)", "mean_from_the_starting_surface": {"r²SCAN+rVV10": -0.82, "RPBE": -0.18, "rev-vdW-DF2": -0.35, "HSE06": -0.49}, "methods_on_its_sign": "they agree", "mean_from_6_to_9_in_the_cell": {"r²SCAN+rVV10": -0.75, "RPBE": 0.04, "rev-vdW-DF2": -0.11, "HSE06": -0.44}}, {"reaction": "O(surface) + F₂(g) → 2 F(surface) + 1/2 O₂(g)", "mean_from_the_starting_surface": {"r²SCAN+rVV10": -3.97, "RPBE": -3.21, "rev-vdW-DF2": -3.35, "HSE06": -3.69}, "methods_on_its_sign": "they agree"}], "taking_off_an_atom": {"about": "The energy to take one atom of the surface into the gas, alone or with ligands from within 5 Å. PET-MAD-S ranked up to 12 unlike atoms that have enough within that reach, mostly with only their own and the nearest others, and DFT relaxed what the easiest of those left behind. That had no further search, so each value is an upper bound on its reaction's energy in this cell. A lone atom was taken from a modified site. Bonds and moves are net changes, since a like atom can drop into the hole. Only these products were tried.", "from_this_surface": [{"leaves_as": "CuF(g)", "its_unpaired_electrons_in_r²SCAN+rVV10": 0, "energy_eV": {"r²SCAN+rVV10": 3.65, "RPBE": 2.2, "rev-vdW-DF2": 2.94, "HSE06": 2.67}, "methods_on_the_sign": "they agree", "bonds_cut": {"Cu–F": 4}, "net_bonds_gained_by_the_rest": {"Cu–F": 1}, "its_ligands": "It had 1 of its 1 ligand already.", "atoms_tried": 12, "largest_move_of_the_rest_Å": 0.44, "doubts": ["Some of these results are doubtful; see the notes after them."], "notes_on_the_results": {"doubts": ["It has little or no gap in r²SCAN+rVV10, and the mesh was chosen for a slab with one."]}}]}, "the_modified_layer": {"about": "All in r²SCAN+rVV10, as means over each group. For the surface's own atoms, two numbers are the values before and after the modification. Bonds are judged by distance. A back bond joins two of the starting surface's atoms, other than H and terminal groups, and counts as broken once it's 25% longer or another atom has gone into it. ICOHP (more negative for a stronger covalent bond, and not a bond energy) and the bond order ICOBI come from our DFT code's own, still provisional projection, and compare only between bonds of the same elements. Bader's charges are left out where their basins are in doubt. Löwdin's depend on the projection, and show only trends.", "added_atoms": [{"atoms": "7 F, bonded to 3 Cu", "height_over_those_Å": 0.45, "Bader_charge_e": -0.72, "Löwdin_charge_e": -0.65, "F–Cu": {"length_Å": 2.011, "range_Å": [1.87, 2.27], "ICOHP_eV": -1.4, "ICOBI": 0.16}}, {"atoms": "6 F, bonded to 2 Cu", "height_over_those_Å": 0.89, "Bader_charge_e": -0.7, "Löwdin_charge_e": -0.65, "F–Cu": {"length_Å": 1.901, "range_Å": [1.84, 1.95], "ICOHP_eV": -1.88, "ICOBI": 0.22}}, {"atoms": "2 F, bonded to 4 Cu, with at least one of those over 0.6 Å above it", "height_over_those_Å": -0.05, "Bader_charge_e": -0.78, "Löwdin_charge_e": -0.7, "F–Cu": {"length_Å": 2.21, "range_Å": [2.04, 2.42], "ICOHP_eV": -0.8, "ICOBI": 0.09}}, {"atoms": "2 F, bonded to 3 Cu, with at least one of those over 0.6 Å above it", "height_over_those_Å": 0.0, "Bader_charge_e": -0.74, "Löwdin_charge_e": -0.67, "F–Cu": {"length_Å": 2.014, "range_Å": [1.88, 2.22], "ICOHP_eV": -1.32, "ICOBI": 0.14}}, {"atoms": "1 F, bonded to 2 Cu, with at least one of those over 0.6 Å above it", "height_over_those_Å": 0.56, "Bader_charge_e": -0.74, "Löwdin_charge_e": -0.65, "F–Cu": {"length_Å": 1.92, "range_Å": [1.85, 1.99], "ICOHP_eV": -1.92, "ICOBI": 0.21}}], "lowest_and_highest_added_atom_over_the_starting_top_Å": [-2.18, 1.48], "mean_distance_to_the_nearest_like_added_atom_Å": {"F": 2.62}, "the_surface's_atoms": [{"atoms": "7 Cu, bonded to 1 F of the added atoms", "rise_Å": -0.06, "Bader_charge_e": [0.5, 0.5], "change_of_Löwdin_charge_e": 0.02, "back_bonds_an_atom": {"before": 6.0, "kept": 4.1, "broken": 1.0, "lost_in_the_exchange": 0.9, "new": {"Cu": 2.7}}, "kept_back_bonds": {"to": "Cu, O", "length_Å": [2.628, 2.706], "ICOHP_eV": [-0.97, -0.86], "ICOBI": [0.138, 0.12]}}, {"atoms": "8 Cu, bonded to 2 F of the added atoms", "rise_Å": -0.23, "Bader_charge_e": [0.59, 0.53], "change_of_Löwdin_charge_e": -0.02, "size_of_the_Hirshfeld_moment_μB": [0, 0.06], "back_bonds_an_atom": {"before": 4.2, "kept": 2.4, "broken": 0.4, "lost_in_the_exchange": 1.5, "new": {"Cu": 2.1}}, "kept_back_bonds": {"to": "Cu, O", "length_Å": [2.557, 2.514], "ICOHP_eV": [-1.01, -1.04], "ICOBI": [0.16, 0.166]}}, {"atoms": "4 Cu, bonded to 4 F of the added atoms", "rise_Å": 0.68, "Bader_charge_e": [0.56, 1.22], "change_of_Löwdin_charge_e": 0.55, "size_of_the_Hirshfeld_moment_μB": [0, 0.56], "back_bonds_an_atom": {"before": 4.5, "kept": 1.5, "broken": 1.5, "lost_in_the_exchange": 1.5}, "kept_back_bonds": {"to": "Cu, O", "length_Å": [2.511, 2.846], "ICOHP_eV": [-1.02, -0.47], "ICOBI": [0.17, 0.068]}}, {"atoms": "2 Cu, bonded to 5 F of the added atoms", "rise_Å": 0.77, "Bader_charge_e": [0.64, 1.36], "change_of_Löwdin_charge_e": 0.64, "size_of_the_Hirshfeld_moment_μB": [0, 0.7], "back_bonds_an_atom": {"before": 4.0, "kept": 1.0, "broken": 1.0, "lost_in_the_exchange": 2.0}, "kept_back_bonds": {"to": "Cu", "length_Å": [2.663, 3.27], "ICOHP_eV": [-0.85, -0.04], "ICOBI": [0.158, 0.005]}}], "broken_back_bonds_in_the_cell": 11, "the_cell's_net_and_summed_absolute_moments_μB": {"after": [4.0, 5.7]}}, "levels_eV": {"about": "The edges are the highest filled and lowest empty levels on the mesh, from the vacuum over the top face. The whole slab's are often states of its untreated back, so the upper half's take only levels with a third or more of their weight above about the starting slab's middle, and can jump by 1 eV or more as a level crosses that share. They are a thin slab's, which may be surface states, and aren't the bulk's ionisation energy or electron affinity.", "edges": {"r²SCAN+rVV10": {"before": {"whole_slab": [-5.18, -4.31], "upper_half": [-5.18, -4.31]}, "after": "little or no gap, with the Fermi level at -5.72"}, "HSE06": {"before": {"whole_slab": [-5.82, -3.77], "upper_half": [-5.82, -3.77]}, "after": {"whole_slab": [-5.34, -5.02], "upper_half": [-5.34, -5.02]}}}, "rise_of_the_vacuum_level_over_the_held_atoms'_potential": {"r²SCAN+rVV10": 0.81, "RPBE": 1.03, "rev-vdW-DF2": 1.06, "HSE06": 0.46}}, "other_structures": {"others_that_r²SCAN+rVV10_relaxed_to_within_0.01_to_0.2_eV_a_cell": 0, "some_with_other_sites_or_bonds (which needn't be the next lowest)": [{"r²SCAN+rVV10_energy_above_this_one_eV_a_cell": 0.47, "added_atoms": "8 F bonded to 2 Cu; 6 F bonded to 3 Cu; 2 F bonded to 2 Cu, with at least one of those over 0.6 Å above it; 2 F bonded to 4 Cu, with at least one of those over 0.6 Å above it. Broken bonds of the surface's own: 13. New ones: 24."}]}, "structure": {"about": "Relaxed in r²SCAN+rVV10, in Cartesian Å, and without its 44 deepest atoms.", "cell": [[11.965, 0.0, 0.0], [-5.982, 10.362, 0.0], [0.0, 0.0, 28.0]], "added": ["F 8.70 1.64 12.06", "F 9.42 4.27 11.33", "F 2.18 6.11 11.02", "F -2.99 7.14 10.94", "F 1.70 1.85 10.92", "F -4.49 9.55 10.89", "F 6.69 0.00 10.86", "F 5.32 8.25 10.85", "F 4.41 1.71 10.68", "F 10.48 0.64 10.62", "F 6.75 5.89 10.59", "F 2.60 8.73 10.21", "F -1.90 9.43 10.17", "F -0.51 3.32 9.96", "F 5.91 3.55 9.72", "F 8.15 1.95 9.45", "F 6.72 8.25 8.52", "F 2.56 0.81 8.39"], "others": ["Cu 8.62 0.04 11.08", "Cu 10.04 2.52 11.03", "Cu 7.19 7.68 10.81", "Cu 2.90 0.46 10.57", "Cu 6.29 1.73 10.15", "Cu 1.04 7.19 9.89", "Cu -1.46 7.31 9.77", "Cu 9.03 5.08 9.73", "Cu 1.47 3.28 9.62", "Cu 3.93 7.42 9.58", "Cu 5.64 9.77 9.57", "Cu 3.87 3.32 9.53", "Cu 5.25 5.46 9.42", "Cu -0.31 5.26 9.31", "Cu 2.67 5.37 9.28", "Cu -0.08 9.15 9.22", "O 5.82 0.49 8.11", "O 8.58 5.56 8.00", "O 11.67 0.37 7.92", "Cu -0.09 7.17 7.75", "Cu 2.63 2.71 7.64", "Cu 8.51 2.03 7.64", "Cu 5.22 7.02 7.64", "Cu 2.72 7.05 7.44", "Cu 1.32 4.76 7.40", "Cu 3.97 4.84 7.39", "Cu -3.14 7.29 7.39", "Cu -0.28 2.13 7.35", "Cu -1.84 4.74 7.35", "Cu 7.06 4.74 7.34", "Cu -1.62 9.96 7.33", "Cu 1.26 9.95 7.31", "Cu 5.68 2.14 7.29", "Cu 4.18 9.85 7.27", "Cu -4.70 9.94 7.23", "O 2.68 8.91 6.74", "O -3.13 9.02 6.73", "O -0.32 3.87 6.72", "O 5.56 3.88 6.69", "O 2.84 2.11 5.84", "O -0.15 7.29 5.84", "O 8.82 2.11 5.84", "O 5.83 7.29 5.84"]}, "second_code": {"method": "r²SCAN+rVV10 single points on the same structures, in our DFT code and in VASP (600 eV), in eV. Both use one k-point, so they compare the codes and aren't converged values.", "O(surface) + 2 HF(g) → 2 F(surface) + H₂O(g)": {"our DFT code": -0.83, "VASP": -0.8}, "taking off CuF(g)": {"our DFT code": 3.65, "VASP": 3.62}}, "notes_on_the_results": {"doubts": ["It has little or no gap in r²SCAN+rVV10, and the mesh was chosen for a slab with one."]}, "run_times": ["r²SCAN+rVV10 relaxation of the starting surface in our DFT code, with other functionals' single points (96 atoms): 4,288 s on 16 vCPUs (Intel Xeon).", "r²SCAN+rVV10 relaxations of a gas in our DFT code, with other functionals' single points, 5 runs (2 to 3 atoms): 143 to 1,851 s each on 8 vCPUs (AMD EPYC, Intel Xeon).", "relaxations with the treatment undone, on the learned potential PET-MAD-S (1.6): 88 s on 16 vCPUs (Intel Xeon 6975P-C).", "HSE06 single points in our DFT code, from r²SCAN+rVV10's states (96 atoms): 1,711 s on 32 vCPUs (AMD EPYC).", "basin hopping on the learned potentials PET-MAD-XS and PET-MAD-S (1.6), 3 runs (105 atoms): 3,661 to 4,840 s each on 16 vCPUs (AMD EPYC, Intel Xeon).", "relaxations with a learned potential, and not DFT, 3 runs (105 atoms): 5 to 20 s each on one shared H100.", "r²SCAN+rVV10 relaxations of a coverage's candidates in our DFT code, with other functionals' single points (105 atoms): 25,949 s on 16 vCPUs (AMD EPYC).", "r²SCAN+rVV10 relaxations of the surfaces that products leave behind, in our DFT code, with other functionals' single points (103 atoms): 8,111 s on 16 vCPUs (AMD EPYC).", "HSE06 single points in our DFT code, from r²SCAN+rVV10's states (105 atoms): 118 s on one H100.", "single point with r²SCAN+rVV10 in our DFT code, 3 runs (96 to 105 atoms): 348 to 696 s each on 16 vCPUs (AMD EPYC, AMD EPYC 9755)."]}